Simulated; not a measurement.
{"material": "amorphous Al₅₄La₄₆ oxynitride with 14% N", "nominal_atomic_percent": {"Al": 22.48, "La": 19.15, "N": 8.17, "O": 50.19}, "how_its_cells_were_made": "The learned potential PET-MAD-S 1.6 cooled 6 melts of about 102 atoms (starting temperature 3700 to 4000 K) at 81 to 88 K/ps, with its pressure corrected to DFT's, to 45% of their starting temperature, and then to 300 K in a few ps. VASP, in r²SCAN+rVV10 without spin, then relaxed each glass's atoms and volume at 0 K. Springs kept the hot anions from pairing. So fast a quench leaves more disorder than a real glass has, and the composition may really crystallise or unmix.", "cell": "Number 2 of 6. One cell's values scatter about the glass's.", "atoms_in_the_cell": {"Al": 23, "La": 20, "N": 9, "O": 51}, "structure": {"method": "A learned potential's quench, last relaxed in r²SCAN+rVV10 by our DFT code.", "cubic_cell_side_angstrom": 11.426, "positions_angstrom": {"Al": [[0.83, 3.42, 11.0], [4.92, 6.32, 9.59], [5.58, 1.74, 7.1], [6.97, 2.75, 4.68], [2.47, 4.88, 8.87], [5.28, 11.01, 10.96], [7.21, 8.69, 3.36], [0.52, 2.23, 8.56], [5.27, 6.32, 1.35], [10.15, 7.64, 11.36], [3.16, 3.76, 2.18], [7.35, 6.89, 7.94], [3.77, 0.15, 8.93], [1.63, 10.65, 7.5], [1.41, 3.49, 4.95], [6.65, 11.27, 4.87], [9.56, 2.61, 10.16], [2.54, 2.15, 7.07], [5.69, 4.08, 2.27], [11.25, 5.85, 4.77], [9.3, 10.93, 3.76], [7.66, 5.23, 10.84], [5.25, 1.12, 2.42]], "La": [[1.21, 6.02, 1.83], [2.15, 0.31, 4.41], [5.49, 2.98, 10.66], [9.53, 8.89, 6.23], [5.09, 8.92, 6.9], [11.09, 2.58, 2.52], [2.35, 0.57, 0.56], [11.2, 6.1, 8.35], [4.04, 9.02, 2.7], [0.32, 9.35, 2.34], [8.56, 6.03, 2.59], [1.8, 7.97, 5.83], [10.96, 10.15, 9.73], [10.17, 1.23, 6.23], [7.54, 11.17, 8.58], [8.0, 3.92, 7.63], [4.86, 5.43, 5.18], [2.61, 8.44, 10.51], [8.3, 0.03, 0.9], [6.98, 8.19, 11.1]], "N": [[1.11, 0.98, 7.26], [11.38, 7.79, 10.03], [6.74, 6.16, 9.54], [6.53, 4.91, 0.85], [6.45, 1.27, 3.77], [10.21, 2.83, 8.41], [4.21, 5.32, 2.49], [6.31, 7.74, 2.04], [4.58, 2.7, 1.76]], "O": [[6.05, 0.14, 6.52], [9.16, 0.89, 10.38], [4.59, 6.93, 11.26], [9.28, 9.23, 11.31], [8.47, 2.74, 5.64], [6.02, 0.64, 0.85], [4.09, 9.95, 0.3], [0.63, 4.73, 5.82], [1.05, 0.67, 2.42], [0.32, 2.12, 4.7], [0.46, 9.36, 7.4], [6.23, 6.33, 6.69], [2.96, 10.19, 6.46], [10.56, 3.28, 0.11], [8.08, 3.63, 10.22], [2.09, 9.52, 3.83], [2.29, 10.66, 9.16], [1.84, 3.97, 3.34], [10.76, 10.26, 4.45], [8.38, 11.05, 5.24], [6.54, 2.03, 8.56], [8.89, 6.09, 7.72], [2.07, 6.26, 7.88], [8.32, 7.62, 4.23], [1.88, 3.37, 0.96], [3.89, 0.03, 2.78], [1.9, 3.38, 8.12], [4.2, 1.02, 10.43], [9.56, 0.91, 2.76], [2.24, 7.97, 1.4], [4.03, 7.53, 5.2], [5.12, 10.53, 9.03], [5.88, 3.14, 6.1], [6.72, 4.24, 3.71], [6.93, 10.39, 10.71], [0.96, 6.88, 3.87], [0.94, 10.23, 0.22], [1.03, 1.86, 10.21], [9.61, 10.82, 7.76], [2.9, 2.74, 5.5], [6.08, 9.66, 4.36], [1.24, 4.89, 10.17], [3.96, 1.44, 7.74], [7.45, 8.67, 7.82], [4.13, 4.72, 9.44], [10.67, 7.32, 1.6], [10.9, 7.08, 6.01], [10.41, 4.97, 3.46], [4.32, 7.74, 8.75], [8.81, 6.44, 11.42], [8.38, 9.87, 2.69]]}}, "density": {"method": "The volume that VASP's r²SCAN+rVV10 gave after the learned potential's quench.", "known_error": "It was 4% from the measured density (root mean square) in 45 oxide glasses and dense films.", "g_per_cm3": 4.83}, "thermal_conductivity": {"method": "Calculated by the harmonic theory of Allen and Feldman, in r²SCAN+rVV10 without spin, by our plane-wave PAW DFT code. That relaxed the cell's atoms again at its volume, to 0.003 eV/Å, and found its force constants by perturbation theory, at 500 eV and Γ. They were interpolated to 4×4×4 wavevectors, with the long-ranged forces of the Born charges. A mode's diffusivity sums its couplings to the others by the heat flux, and we gave that sum's delta function a Gaussian's standard deviation of 1.1 meV, which is four spacings of the lower half of the modes. The modes have Bose–Einstein statistics, and the structure is frozen at every temperature. Anharmonicity, the long free paths of sound waves, any electrons' heat and a film's interfaces are left out.", "known_error": "It usually reads low, and it failed its check on films. For about 55 bulk oxide glasses at room temperature, it gave a median 0.8 of the measured value, and 0.65 to 1.1 for eight in ten. About a quarter of those were measured as diffusivities, which we multiplied by our own heat capacities. For 19 oxide and nitride films the median was 0.8 too, but that range was 0.5 to 1.6, and it predicted the changes between one laboratory's films no better than assuming none. In–Zn and In–Ga–Zn oxides read 0.45 to 0.75, and no oxide of Hf or Zr could be checked. Other temperatures are nearly unchecked, and the cold values can be much lower still, as Si₃N₄'s was at 100 K.", "at_300_k_w_per_m_k": 0.79, "along_x_y_and_z_at_300_k_w_per_m_k": [0.799, 0.753, 0.819], "by_temperature_w_per_m_k": {"100 K": 0.389, "150 K": 0.546, "200 K": 0.657, "250 K": 0.735, "300 K": 0.79, "400 K": 0.859, "500 K": 0.897, "600 K": 0.921}}, "dielectric_response": {"method": "Perturbation theory in r²SCAN+rVV10 by our DFT code, on a shifted 2×2×2 mesh, with the ions' part from the harmonic modes at Γ. One soft mode can dominate that part in a cell.", "known_error": "These weren't themselves checked against measurements. In 356 oxide cells both constants were a median 2% above those of a method in VASP, whose static constant erred by about 25% against measured oxides. That one was 1.6 to 1.8 times too high for five of nine films with much La or Zr, and only 0.4 to 0.6 of the four highest measured constants, those of Nb₂O₅, SrTa₂O₆, LaLuO₃ and a bismuth borate.", "electronic_dielectric_constant": 3.79, "static_dielectric_constant": 19.1, "mean_born_charges_e": {"Al": 2.54, "La": 3.99, "N": -2.53, "O": -2.26}}, "run_times": ["r²SCAN+rVV10 relaxation, perturbation theory with a field and Allen–Feldman sums in our DFT code (103 atoms): 595 s on 16 vCPUs (AMD EPYC)."]}